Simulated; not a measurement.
{"formula": "YCuAgSi2", "space_group": "I-4m2", "property": "plasma frequency and Fermi velocity", "method": {"name": "r²SCAN", "program": "The DFT code and BoltzTraP2 26.3.1", "known_error": "In our tests on 28 metals, its plasma frequencies missed the measured ones by 13% in the median and were mostly too high, most of all in the magnets Fe and FeSn, at 1.7 and 2.6 times the measured."}, "notes": ["BoltzTraP2 interpolated the bands from 264 irreducible k-points. The sums over the Fermi surface are at 300 K, without spin–orbit coupling. The plasma frequency is Drude's, unscreened. All electrons are taken to have one mean free path λ, which isn't calculated. Correlations that make electrons heavier are left out."], "values": {"plasma_frequency_eV": 4.58, "rms_fermi_velocity_1e5_m_per_s": 8.39, "resistivity_times_mean_free_path_1e-16_ohm_m2": 20.2, "lowest_plasma_frequency_eV": 4.27, "highest_plasma_frequency_eV": 4.73, "resistivity_times_mean_free_path_along_best_axis_1e-16_ohm_m2": 20.2, "resistivity_times_mean_free_path_along_worst_axis_1e-16_ohm_m2": 20.2}, "structure": {"cell": {"a": 4.055, "c": 10.356}, "sites": [["Y", "2a", 0, 0, 0], ["Cu", "2c", 0, 0.5, 0.25], ["Ag", "2d", 0, 0.5, 0.75], ["Si", "4e", 0, 0, 0.3884]], "relaxed_in": "r²SCAN", "starting_structure": "a calculated one from the Open Quantum Materials Database"}, "ground_state": {"method": "r²SCAN", "program": "dft", "energy_above_hull_meV_per_atom": 43, "magnetic_order": "none"}, "notes_on_the_results": {"notes": ["The plasma frequency is 4.73 eV in the ab plane and 4.27 along c, with a root mean square of 4.58. On their own k-mesh, these sums have 0.19 states per eV and atom at the Fermi level."]}, "run_times": {"this_property": ["r²SCAN single point with band energies, 3 runs (5 atoms, 512 k-points): from 9 s (bands at 89 k-points) to 21 s (bands at 320 k-points) on 4 vCPUs (AMD EPYC), summing to 50 s.", "BoltzTraP2, band interpolation and Boltzmann transport, 2 runs (5 atoms, 3 bands): 8 s (89 irreducible k-points) and 9 s (264 irreducible k-points) on 4 vCPUs (AMD EPYC).", "Together these used 4.5 vCPU-minutes."]}}